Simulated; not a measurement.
{"formula": "ScNbCo2Sb2", "space_group": "Pmn2_1", "property": "effective masses", "method": {"name": "r²SCAN without spin–orbit coupling or phonons, as the bare bands' conductivity masses, averaged over each edge's carriers at 300 K", "program": "The DFT code and BoltzTraP2 26.3.1", "known_error": "We have no test on the edges of a gap that may lie between d levels, whose masses depend strongly on the functional."}, "notes": ["A carrier's mass is the harmonic mean over directions.", "The distance to the next band is the least at one k-point, among the states within 0.1 eV of the edge.", "Values are capped at 50 mₑ. A heavier mass is only rough, and the interpolation's noise can make it far too light.", "Coordinates of k are in the reciprocal axes of the conventional cell.", "The remaining notes are on the crystal's structure and ground state.", "r²SCAN puts the magnetic metals Cr, Fe and Co too low in energy beside many of their compounds, so one that has been made can seem unstable, most of all where that element is among its competing phases."], "caution": "Some of these results are doubtful; see the notes after them.", "values": {"electron_mass_mₑ": 1.6, "electron_masses_by_direction_mₑ": {"along c": 1.2, "along a": 1.7, "along b": 2.4}, "electron_density_of_states_mass_mₑ": 2.7, "effective_density_of_conduction_states_at_300_K_per_cm3": 1.1e+20, "conduction_bottom_at": "zone-boundary point k = (0.5, 0, 0)", "distance_to_the_next_conduction_band_eV": 0.0, "hole_mass_mₑ": 1.2, "hole_masses_by_direction_mₑ": {"along a": 0.6, "along c": 1.2, "along b": "over 50"}, "hole_density_of_states_mass_mₑ": 2.3, "effective_density_of_valence_states_at_300_K_per_cm3": 8.9e+19, "valence_top_at": "zone-boundary point k = (0, 0.5, 0)", "distance_to_the_next_valence_band_eV": 0.13}, "structure": {"cell": {"a": 4.23, "b": 8.453, "c": 5.98}, "sites": [["Sc", "2a", 0, 0.1239, 0], ["Nb", "2a", 0, 0.6253, 0.0172], ["Co", "2a", 0, 0.3851, 0.2729], ["Co", "2a", 0, 0.86, 0.2432], ["Sb", "2a", 0, 0.123, 0.4998], ["Sb", "2a", 0, 0.6274, 0.5187]], "relaxed_in": "r²SCAN", "starting_structure": "a calculated one from the Open Quantum Materials Database"}, "ground_state": {"method": "r²SCAN", "program": "dft", "energy_above_hull_meV_per_atom": 10, "magnetic_order": "none"}, "notes_on_the_results": {"notes": ["Two bands meet at the conduction bottom.", "Holes, whose edge lies at the zone-boundary point k = (0, 0.5, 0): 0.60 mₑ along a, 1.24 along c and 140 along b, with a harmonic mean of 1.21. Their density-of-states mass, with all bands and valleys, is 2.33 mₑ. At the edge's own wavevector, the next band lies 0.35 eV lower. Among the states within 0.1 eV of the edge, that vertical distance falls to about 0.13 eV.", "HSE06 puts the valence top at Γ, so the holes' masses may differ from these.", "The remaining notes are on the crystal's structure and ground state.", "The crystal lies 10 meV per atom above another structure of this formula, one from our own calculations in space group I-42d.", "Without spin–orbit coupling, a narrow gap in r²SCAN of a compound of Sb, Te, Hg or Tl can be too wide as well as too narrow."]}, "run_times": {"this_property": ["r²SCAN single point with band energies, 2 runs (12 atoms, 108 k-points): 21 s (bands at 1 k-point) and 29 s (bands at 60 k-points) on 4 vCPUs (AMD EPYC).", "r²SCAN single point with band energies, 4 runs (12 atoms, 108 k-points): from 27 s (bands at 258 k-points) to 34 s (bands at 270 k-points) on 16 vCPUs (AMD EPYC), summing to 2.1 min.", "BoltzTraP2, band interpolation and Boltzmann transport (12 atoms, 8 bands, 552 irreducible k-points): 6 s on 4 vCPUs (Intel Xeon).", "Together these used 38 vCPU-minutes."]}}